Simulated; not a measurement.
{"formula": "YMn7O12", "space_group": "Im-3", "property": "optical response and colour of a metal", "method": {"name": "r²SCAN+U (U = 1.7 eV on Mn)", "program": "dft", "known_error": "In our tests on 21 metals, its reflectance near 633 nm missed the measured one by 4 percentage points in the median, but by 19 to 28 in copper, TiN and AuAl₂, and in an earlier test by 38 in VN."}, "notes": ["The spectrum is that of independent particles, without local fields or spin–orbit coupling. The free electrons' damping isn't calculated, but taken as 0.1 eV. The transitions between bands are smeared by 0.1 eV, and their lifetimes, which would smooth peaks and dips, are left out.", "A reflectance is a flat surface's at normal incidence, and the colour is that of its mirror reflection in daylight. They and ε are means over polarisations. The film is free-standing and has that mean ε, and the sunlight is AM1.5G. The sphere is far smaller than the wavelength, and a value for a range is a mean over photon energy. The dip is the lowest clear local minimum from 390 to 750 nm, and its place is only rough.", "These are the figures of the magnetic order that is given, and can change much with that order. The plasma energy and colour can be far off if the moments are false.", "The lowest plasmon is taken as the first energy at which ε₁ rises through zero with an ε₂ under 2, or under 5 if that zero is sharp. The strongest peak of energy loss can lie far higher.", "The remaining notes are on the crystal's structure and ground state.", "r²SCAN+U can choose the wrong magnetic order, or give one to a crystal that really has none."], "caution": "The crystal's structure or ground state is in some doubt; see the notes after the results.", "structure": {"cell": {"a": 7.433}, "sites": [["Y", "2a", 0, 0, 0], ["Mn", "6b", 0, 0.5, 0.5], ["Mn", "8c", 0.25, 0.25, 0.25], ["O", "24g", 0, 0.1734, 0.3047]], "relaxed_in": "r²SCAN+U (U = 1.7 eV on Mn)", "starting_structure": "a calculated one from the Open Quantum Materials Database"}, "values": {"unscreened_plasma_energy_of_free_electrons_eV": 2.52, "lowest_plasmon_eV": 1.84, "interband_onset_eV": null, "width_of_clear_window_above_plasmon_eV": 0.0, "reflectance_percent": {"450 nm": 13, "550 nm": 10, "633 nm": 6, "650 nm": 10}, "permittivity_at_633_nm": {"ε1": 0.99, "ε2": 1.2}, "dip_in_reflectance": {"wavelength_nm": 620, "reflectance_percent": 5}, "interband_ε2": {"0.5 eV": 19, "0.75 eV": 14, "1 eV": 11, "1.25 eV": 5.4, "1.5 eV": 3.4, "2 eV": 0.97, "3 eV": 1.9, "5 eV": 4.9}, "colour_CIELAB": {"L*": 37, "a*": -8, "b*": -9, "C*": 12}, "sunlight_absorbed_by_an_opaque_piece_percent": 67, "daylight_through_a_10_nm_film_percent": 84, "absorption_of_a_small_sphere_in_water_um2_per_um3": {"400 to 700 nm": 11, "700 to 1350 nm": 25}, "mean_interband_ε2_from_800_to_2500_nm": 9.9}, "ground_state": {"method": "r²SCAN+U", "program": "dft", "energy_above_hull_meV_per_atom": 48, "magnetic_order": "ferromagnetic", "kind_of_order_is_decided_in_this_method": false}, "notes_on_the_results": {"notes": ["With the transitions between bands, the lowest plasmon lies at 1.84 eV, where the mean ε₁ rises through zero and ε₂, with the free electrons' part, is 1.7.", "Up to 8 eV, the mean ε₂ of the transitions between bands has local peaks of 3.6 at 3.7 eV and 5.5 at 5.1 eV. It is already over 1 at 0.3 eV, the lowest energy that is looked at, so no onset is given. It is over 1 at the plasmon, so no clear window, in which it would stay under 1, opens there.", "Between 0.5 and 5 eV, a small sphere of it in water absorbs with its most prominent peak at 1.47 eV, where its cross-section for each volume is 37 μm² per μm³ and ε is −2.2 + 3.8i. The sphere's plasmon needs ε₁ near −3.5 and a small ε₂.", "The remaining notes are on the crystal's structure and ground state.", "The Mn ions lie on a symmetry axis and, by a rough count from the net moment, may have their d level partly filled, and no run started from a Jahn–Teller distortion that alternates from ion to ion. So r²SCAN+U could have missed a gap that needs such a distortion, or an order of the orbitals or charges.", "The crystal comes out as a metal with its U, which suits insulators: a U favours moments, and an order of charges or orbitals that would open a gap can be missed."]}, "run_times": {"this_property": ["r²SCAN+U single point with independent-particle optics (20 atoms, 8×8×8 k-mesh, 109 empty bands, spin-polarised): 18 min on 16 vCPUs (AMD EPYC)."]}}